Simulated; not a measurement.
{"formula": "Cs2KPuBr6", "space_group": "Fm-3m", "property": "relaxed structure and formation energy", "method": {"name": "r²SCAN+rVV10", "program": "dft", "known_error": "On compounds of Pa to Cm in our tests, with or without rVV10, it missed over 50 measured formation enthalpies by 0.07 to 0.08 eV per atom and 147 volumes by 2.2% on average."}, "notes": ["A learned potential took the relaxation's first steps, and DFT finished it. No distortion of lower symmetry was looked for, except any that an order of spins or orbitals brings, so the crystal may be unstable against one.", "The values with spin–orbit coupling rest on a further run, with no atom moved and the spins started along c. All the others leave it out. With Pa to Cm we haven't tested the coupling's effect on the formation energy against measurement, and it can differ much between functionals and between programs.", "The hull is built from a list of measured and predicted phases of these elements, in the same method. Most of those were relaxed by a learned potential and then loosely by DFT, which in a few left the potential's cell as it was.", "In our tests the cohesive energies of Th to Cm missed by up to 1 eV per atom.", "The density takes Pu's mass number as 244.", "The formation energy is relative to bcc Cs, bcc K, distorted δ-Pu (not its usual form, antiferromagnetic in r²SCAN+rVV10, unlike the real metal) and solid Br₂.", "Our list of phases has no other structure of this formula, so none was compared.", "A partly filled 5f shell has several states in r²SCAN, and a calculation can end in one that is up to 0.1 eV per atom above the lowest, with another gap and another ranking of the magnetic orders.", "The moments on plutonium are the spins alone, without the orbital moment, which opposes the spin and is usually as large or larger. The real moments on plutonium, and their order, may be quite different, or they may vanish. With five 5f electrons plutonium's real moment is about 1 μB at most, and with six it is zero, so a larger spin here doesn't mean a larger real moment.", "Plutonium has no stable isotope, so this crystal is radioactive.", "With spin–orbit coupling a gap in r²SCAN+rVV10 is usually too narrow, so it needn't be nearer the real one than the gap without.", "r²SCAN+rVV10 can choose the wrong magnetic order, or give one to a crystal that really has none."], "caution": "Some of these results are doubtful; see the notes after them.", "values": {"formation_energy_eV_per_atom": -2.002, "energy_above_hull_meV_per_atom": 36, "cohesive_energy_eV_per_atom": 3.51, "band_gap_eV": 1.13, "gap_is_direct": true, "least_direct_gap_eV": 1.13, "density_g_per_cm3": 4.17, "volume_Å3_per_atom": 40.91, "magnetic_order": "ferromagnetic", "kind_of_order_is_decided_in_this_method": false, "net_moment_μB_per_formula_unit": 5.0, "formation_energy_with_spin_orbit_eV_per_atom": -1.989, "band_gap_with_spin_orbit_eV": 0.87, "dimensions_of_bonding": 3, "is_polar": false, "nearest_neighbours_Å": {"Pu–Br": 2.84, "K–Br": 3.05, "Cs–Br": 4.17}, "neighbours": {"Cs": "12 Br at 4.17 Å [CsBr₁₂ cuboctahedron]", "K": "6 Br at 3.05 Å [KBr₆ octahedron]", "Pu": "6 Br at 2.84 Å [PuBr₆ octahedron]", "Br": "1 Pu at 2.84 Å, 1 K at 3.05 Å and 4 Cs at 4.17 Å"}, "lowest_mixture_of_other_formulas": [{"formula": "Cs3PuBr6", "space_group": "P2_1/c", "share_of_atoms": 0.667, "formation_energy_eV_per_atom": -2.055, "structure_is_by_analogy": true}, {"formula": "K2PuBr5", "space_group": "Pnma", "share_of_atoms": 0.267, "formation_energy_eV_per_atom": -2.012, "structure_is_by_analogy": true}, {"formula": "KBr", "space_group": "Fm-3m", "share_of_atoms": 0.067, "formation_energy_eV_per_atom": -1.979, "structure_is_from": "the Materials Project"}], "energy_above_that_mixture_meV_per_atom": 36}, "structure": {"cell": {"a": 11.784}, "sites": [["Cs", "8c", 0.25, 0.25, 0.25], ["K", "4a", 0, 0, 0], ["Pu", "4b", 0.5, 0.5, 0.5], ["Br", "24e", 0.2591, 0, 0]], "relaxed_in": "r²SCAN+rVV10", "before_relaxation": {"source": "a guess, made by putting other elements into another crystal's structure, and relaxing or resizing it with learned potentials", "space_group": "Fm-3m", "cell": {"a": 11.89}, "sites": [["Cs", "8c", 0.25, 0.25, 0.25], ["K", "4a", 0, 0, 0], ["Pu", "4b", 0.5, 0.5, 0.5], ["Br", "24e", 0.2603, 0, 0]]}}, "notes_on_the_results": {"notes": ["The relaxed crystal is itself among the listed phases, one built by analogy with a form of Cs₂KCeBr₆.", "The magnetic order is undecided, since the lowest states are too close to rank with confidence.", "A distortion to a lower symmetry strains the crystal by up to 0.3%, which is averaged out in the structure that is given.", "The band gap is direct, at a point near k = (0.54, 0.54, 0.09). Both edges of the gap belong to the majority spin. The valence bands are as high at W, to within 0.01 eV. r²SCAN puts the filled 5f levels of plutonium too high and the empty ones too low, so the real gap may be much wider than r²SCAN's, as it was by 1.5 to 2 eV in our tests of three dioxides. Here k is in the reciprocal axes of the conventional cell."]}, "run_times": {"relaxation_and_ground_state": ["The learned potential PET-OMat, first guess at the structure, which DFT may not use (10 atoms): 15 s on 4 vCPUs (AMD EPYC).", "r²SCAN+rVV10 single point, 8 runs (10 atoms, spin-polarised): from 40 s to 86 s (both of those: 4×4×4 k-mesh, light settings) on 4 vCPUs (Intel Xeon), summing to 7.1 min.", "r²SCAN+rVV10 single point, 7 runs (spin-polarised): from 18 s (10 atoms, 5×5×5 k-mesh) to 89 s (20 atoms, 32 k-points, light settings) on 16 vCPUs, summing to 5.5 min.", "r²SCAN+rVV10 relaxation, 5 runs (spin-polarised): from 52 s (10 atoms, 6×6×6 k-mesh, 2 steps) to 8.1 min (20 atoms, 49 k-points, 13 steps) on 16 vCPUs (Intel Xeon), summing to 14 min.", "r²SCAN+rVV10 single point with band energies, 2 runs (10 atoms, 5×5×5 k-mesh, spin-polarised): 31 s (bands at 44 k-points) and 59 s (bands at 37 k-points) on 16 vCPUs (Intel Xeon).", "r²SCAN+rVV10 single point with band energies (10 atoms, 16 k-points, bands at 15 k-points, spin-polarised): 1.9 min on 4 vCPUs (Intel Xeon).", "r²SCAN+rVV10+SOC single point with band energies, 2 runs (10 atoms, 16 k-points): 2.4 min (bands at 15 k-points) and 7.8 min (with a search for the band edges over many further k-points) on 16 vCPUs (Intel Xeon).", "Together these used 8.9 vCPU-hours."]}}